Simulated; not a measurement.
{"conductor": "PdSi (MnP type)", "space_group": "Pnma (62)", "shape": "a free-standing wire along [100]", "atoms_in_the_bare_cut's_repeat": "Pd8Si8", "nominal_diameter_nm_at_r²SCAN's_lattice": 0.73, "series": ["The wires of PdSi (MnP type) along [100]", "Conductors' bare wires of about 0.8 nm in diameter"], "about": "The ballistic conductance counts the channels that are open along the current, with the atoms at rest. It's the most that this perfect periodic structure could pass, with ideal contacts, and isn't a resistivity: a real line conducts far less once it's longer than a mean free path, and roughness can scatter its surface's states most.", "method": "Plane-wave PAW DFT in VASP, in r²SCAN, PBEsol, RPBE and PBEsol+SOC, at 450 eV, with the datasets Si and Pd, about 11 Å of vacuum and no dipole correction. The structure is r²SCAN's, and in PBEsol and RPBE it's scaled evenly to that method's own bulk volume, without being relaxed again. PBEsol+SOC adds spin–orbit coupling to PBEsol's converged potential, without further self-consistency. The self-consistent run, which gives the work function, has a Gaussian smearing of 0.06 eV, and k-points that span 60 Å or more. In its fixed potential we took the bands and their slopes at 36 k-points in r²SCAN, on a mesh that is 3 times as fine near the Fermi level. Our own script then continued each level linearly across its cell of that mesh, found the chemical potential at 300 K, and averaged the number of open channels over the electrons' energies. The bulk's values are calculated likewise, along the same direction. The nominal diameter and cross-section are those of a cylinder that holds the conductor's atoms at the bulk's mean volume for an atom. The excess energy is at 0 K, over as much of the bulk crystal as its atoms make. 1 fΩ m² is 10⁻¹⁵ Ω m², and one quantum is 77.5 µS.", "structure_found_by": "Of the round cuts of about this diameter through the crystal, we took the one that breaks the fewest bonds for its girth and keeps near the formula, by a count of bonds and not by DFT. It keeps r²SCAN's bulk lattice along its axis, in the shortest repeat. PBEsol relaxed all its atoms, both as cut and from a shaken start with no symmetry. The shaken one ended no lower, to within 6 meV, so r²SCAN then relaxed the other. Longer repeats and other packings weren't searched, so it needn't be the lowest form, and a real wire might reconstruct or break up. r²SCAN's relaxation has 0.1 eV of smearing, and k-points that span 80 Å or more. With those it also tried a start with parallel moments and one with mixed signs. No moment of 0.1 μB stayed that lowers the cell by 3 meV, so the final runs start with no spin. r²SCAN was also searched again with its final run's settings, from parallel and mixed moments, and the lowest settled state is taken if it's over 3 meV lower, in that method alone and with no further relaxation.", "tests": "Our sums gave free electrons' exact conductance within 1% in one, two and three dimensions, but they can miscount at a node or a small gap, usually upwards, unless the mesh there is very fine. Several metals' bulk conductances are within about 1% of those that a second code, our DFT code, gave by another method, and CoSi's and CuAl2's within 3%. A finer mesh moved most tested bulks' by at most about 1%. In six wires, of Cu, Ru, Mo, NiAl, CoSi and NbAs, a cutoff of 600 eV, 5 Å more vacuum or denser k-points in the self-consistent run moved r²SCAN's conductance by at most 1.3%, its excess energy by 0.2% and its work function by 0.09 eV (2%). Two other settings matter more. ", "lab_check": "The conductance hasn't been checked against measurements. The work functions missed our check, on 24 clean faces of ten elements, in films of 1.5 nm or more, against Derry, Kern and Worth's recommended values (as arXiv:1902.07811 quotes them). On average r²SCAN's were 0.28 eV (5.9%) off, PBEsol's 0.20 eV (4.2%) and RPBE's 0.41 eV (8.7%), mostly too low, where our mark was 5%. Their changes between faces were 38 to 43% off, against a mark of 35%, though about 89% had the right sign.", "doubts": ["Some of these results are doubtful; see the notes after them."], "results": {"r²SCAN": {"ballistic_conductance_along": {"[100]": {"in_quanta_of_2e2_over_h": 3.4, "per_area_of_the_cross_section_per_fOhm_m2": 0.622, "the_bulk's_per_fOhm_m2": 0.605, "over_the_bulk's": 1.03, "quanta_with_the_chemical_potential_shifted_by_eV": {"-0.2": 3.05, "-0.1": 3.02, "+0.1": 3.31, "+0.2": 2.08}, "conductivity_over_the_bulk's_if_all_states_had_one_lifetime": 0.461}}, "density_of_states_at_the_chemical_potential_per_eV_and_atom_of_the_conductor": 0.521, "the_bulk's_density_of_states": 0.25, "work_function_eV": 4.62, "excess_energy_eV_per_atom": 0.731, "excess_energy_per_nominal_surface_J_m2": 1.45}, "PBEsol": {"lengths_scaled_by": 0.9943, "ballistic_conductance_along": {"[100]": {"in_quanta_of_2e2_over_h": 3.64, "per_area_of_the_cross_section_per_fOhm_m2": 0.674, "the_bulk's_per_fOhm_m2": 0.604, "over_the_bulk's": 1.11, "quanta_with_the_chemical_potential_shifted_by_eV": {"-0.2": 3.18, "-0.1": 3.1, "+0.1": 3.47, "+0.2": 2.11}, "conductivity_over_the_bulk's_if_all_states_had_one_lifetime": 0.526}}, "density_of_states_at_the_chemical_potential_per_eV_and_atom_of_the_conductor": 0.538, "the_bulk's_density_of_states": 0.26, "work_function_eV": 4.65, "excess_energy_eV_per_atom": 0.793, "excess_energy_per_nominal_surface_J_m2": 1.6}, "RPBE": {"lengths_scaled_by": 1.0116, "ballistic_conductance_along": {"[100]": {"in_quanta_of_2e2_over_h": 3.67, "per_area_of_the_cross_section_per_fOhm_m2": 0.655, "the_bulk's_per_fOhm_m2": 0.581, "over_the_bulk's": 1.13, "quanta_with_the_chemical_potential_shifted_by_eV": {"-0.2": 3.09, "-0.1": 3.04, "+0.1": 3.3, "+0.2": 2.08}, "conductivity_over_the_bulk's_if_all_states_had_one_lifetime": 0.525}}, "density_of_states_at_the_chemical_potential_per_eV_and_atom_of_the_conductor": 0.591, "the_bulk's_density_of_states": 0.273, "work_function_eV": 4.47, "excess_energy_eV_per_atom": 0.566, "excess_energy_per_nominal_surface_J_m2": 1.1}, "PBEsol+SOC": {"lengths_scaled_by": 0.9943, "ballistic_conductance_along": {"[100]": {"in_quanta_of_2e2_over_h": 3.59, "per_area_of_the_cross_section_per_fOhm_m2": 0.664, "the_bulk's_per_fOhm_m2": 0.601, "over_the_bulk's": 1.11, "quanta_with_the_chemical_potential_shifted_by_eV": {"-0.2": 3.19, "-0.1": 3.11, "+0.1": 3.42, "+0.2": 2.1}, "conductivity_over_the_bulk's_if_all_states_had_one_lifetime": 0.515}}, "density_of_states_at_the_chemical_potential_per_eV_and_atom_of_the_conductor": 0.541, "the_bulk's_density_of_states": 0.261}}, "agreement_on_the_conductance_per_area": {"[100]": {"range_across_methods_as_percent_of_their_mean": 8, "it_is": "within 3% of the bulk's in at least one method"}}, "inside_the_wire": {"about": "In r²SCAN. The shares of the conductance along [100] weigh each state by its projections on the atoms' spheres, which favour d orbitals.", "a_bond_joins_atoms_of_the_ideal_cut_within_A": 2.93, "percent_of_the_bulk's_bonds_lost": 31, "mean_change_in_a_bond's_length_percent": -1.7, "widest_distance_across_between_nuclei_A": 6.5, "percent_of_atoms_that_lost_a_bond": 88, "percent_of_the_conductance_on_those": 97}, "structure_in_r²SCAN": {"repeat_A": [[5.5894, 0.0, 0.0]], "currents'_directions": {"[100]": [1.0, 0.0, 0.0]}, "atoms_A": [["Pd", 0.047, 5.729, 7.553], ["Pd", 2.842, 5.729, 7.949], ["Si", 4.524, 3.948, 8.895], ["Si", 1.729, 3.948, 6.606], ["Si", 1.174, 5.981, 9.752], ["Si", 3.969, 5.981, 5.75], ["Pd", 0.076, 2.535, 7.443], ["Pd", 2.871, 2.535, 8.059], ["Si", 4.324, 6.288, 9.912], ["Si", 1.53, 6.288, 5.59], ["Pd", 2.734, 4.305, 10.447], ["Pd", -0.061, 4.305, 5.055], ["Si", 1.129, 2.693, 9.706], ["Si", 3.923, 2.693, 5.795], ["Pd", -0.035, 4.32, 10.996], ["Pd", 2.76, 4.32, 4.506]]}, "notes_on_the_results": {"doubts": ["An atom moved by 1.6 Å from the ideal cut, so this has partly rebuilt itself, and may no longer have the named faces or the crystal's packing."]}, "run_times": ["r²SCAN relaxation of a bulk crystal, in VASP, 2 runs (8 atoms): 133 to 293 s each on 16 vCPUs (AMD EPYC).", "r²SCAN bands of a bulk crystal, in VASP (8 atoms): 978 s on 32 vCPUs (AMD EPYC).", "PBEsol relaxation of a bulk crystal, in VASP, 2 runs (8 atoms): 43 to 218 s each on 16 vCPUs (Intel Xeon).", "PBEsol bands of a bulk crystal, in VASP (8 atoms): 445 s on 32 vCPUs (AMD EPYC).", "RPBE relaxation of a bulk crystal, in VASP, 2 runs (8 atoms): 90 to 262 s each on 16 vCPUs (AMD EPYC, Intel Xeon).", "RPBE bands of a bulk crystal, in VASP (8 atoms): 380 s on 32 vCPUs (AMD EPYC).", "PBEsol bands with spin–orbit coupling of a bulk crystal, in VASP (8 atoms): 1,431 s on 32 vCPUs (AMD EPYC).", "PBEsol relaxation of a wire, in VASP, which ended unfinished, 2 runs (16 atoms): 433 to 598 s each on 32 vCPUs (AMD EPYC).", "PBEsol relaxation of a wire, in VASP, 2 runs (16 atoms): 218 to 274 s each on 32 vCPUs (AMD EPYC).", "r²SCAN relaxation of a wire, in VASP (16 atoms): 495 s on 32 vCPUs (AMD EPYC).", "r²SCAN single point of a wire, in VASP, 4 runs (16 atoms): 288 to 568 s each on 32 vCPUs (AMD EPYC, Intel Xeon).", "r²SCAN bands of a wire, in VASP (16 atoms): 562 s on 32 vCPUs (AMD EPYC).", "r²SCAN single point of a bulk crystal, in VASP (8 atoms): 484 s on 16 vCPUs (AMD EPYC).", "PBEsol bands of a wire, in VASP (16 atoms): 161 s on 32 vCPUs (AMD EPYC).", "PBEsol single point of a bulk crystal, in VASP (8 atoms): 151 s on 16 vCPUs (AMD EPYC).", "RPBE bands of a wire, in VASP (16 atoms): 366 s on 32 vCPUs (AMD EPYC).", "RPBE single point of a bulk crystal, in VASP (8 atoms): 105 s on 16 vCPUs (AMD EPYC).", "PBEsol bands with spin–orbit coupling of a wire, in VASP (16 atoms): 1,075 s on 32 vCPUs (AMD EPYC)."]}